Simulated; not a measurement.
{"material": "amorphous Ge₁₀Te₈₃S₇", "nominal_atomic_percent": {"Ge": 10.0, "S": 7.0, "Te": 83.0}, "how_its_cells_were_made": "A learned potential (a NEP) cooled 6 melts of about 100 atoms (starting temperature 1200 K) at 0.7 K/ps, under 0.3 GPa, and another, PET-MAD, annealed them. VASP, in r²SCAN+rVV10 without spin, then relaxed each glass's atoms and volume at 0 K. The melts were cooled under a load, which was chosen to bring six trial glasses near their measured densities. So fast a quench leaves more disorder than a real glass has, and the composition may really crystallise or unmix.", "cell": "Number 3 of 6. One cell's values scatter about the glass's.", "atoms_in_the_cell": {"Ge": 10, "S": 7, "Te": 83}, "structure": {"method": "A learned potential's quench, last relaxed in r²SCAN+rVV10 by our DFT code.", "cubic_cell_side_angstrom": 15.251, "positions_angstrom": {"Ge": [[14.11, 14.2, 13.07], [2.62, 0.47, 2.08], [0.11, 12.25, 10.23], [14.32, 5.61, 7.19], [4.54, 1.0, 7.59], [5.93, 8.42, 7.17], [12.32, 13.0, 0.52], [5.8, 1.27, 2.49], [3.6, 14.94, 4.22], [1.4, 12.68, 2.96]], "S": [[5.74, 14.64, 3.71], [4.29, 1.26, 0.82], [0.68, 13.76, 11.81], [2.86, 12.9, 4.7], [14.38, 12.91, 14.87], [3.14, 1.24, 5.79], [2.28, 13.7, 1.13]], "Te": [[12.24, 0.37, 6.04], [11.4, 4.36, 8.46], [6.12, 3.15, 7.47], [3.56, 8.44, 13.34], [9.2, 12.19, 2.43], [8.85, 5.41, 6.79], [10.79, 6.09, 10.55], [7.66, 2.52, 9.78], [1.83, 4.87, 10.38], [12.22, 1.46, 2.31], [0.73, 2.22, 2.65], [9.71, 9.22, 8.78], [14.7, 14.1, 3.89], [7.52, 10.43, 7.67], [2.08, 4.65, 2.64], [8.35, 8.17, 1.79], [10.29, 9.59, 3.14], [14.72, 8.85, 14.0], [9.52, 5.49, 14.62], [6.58, 6.57, 5.43], [12.93, 3.99, 1.49], [5.11, 6.33, 0.82], [10.96, 11.08, 14.61], [6.24, 8.96, 3.55], [11.14, 0.08, 0.07], [14.82, 1.32, 7.3], [8.88, 12.71, 5.47], [8.23, 8.77, 12.9], [12.69, 12.41, 3.08], [9.01, 13.23, 13.58], [1.85, 10.31, 10.56], [11.97, 7.6, 5.14], [13.87, 3.43, 5.67], [9.5, 13.52, 8.18], [2.32, 10.91, 13.27], [12.73, 9.3, 0.77], [9.29, 10.61, 11.23], [11.41, 1.84, 9.69], [6.81, 4.76, 2.4], [14.14, 1.81, 9.98], [10.71, 5.5, 2.01], [1.74, 1.52, 13.02], [0.5, 10.27, 2.86], [5.71, 8.43, 11.56], [4.76, 1.36, 11.83], [7.12, 2.34, 14.29], [13.42, 5.22, 11.84], [1.63, 4.23, 13.86], [6.67, 4.72, 11.1], [2.95, 1.32, 9.66], [5.77, 13.98, 7.39], [2.52, 8.55, 1.86], [2.63, 7.36, 6.53], [11.96, 13.81, 11.66], [1.19, 10.3, 7.28], [4.49, 14.11, 13.0], [4.34, 4.93, 13.79], [4.69, 11.06, 2.19], [9.3, 3.58, 4.63], [12.88, 11.39, 10.55], [7.22, 12.88, 0.39], [9.13, 1.69, 12.55], [1.68, 4.75, 7.52], [4.27, 7.24, 8.82], [0.15, 6.97, 10.89], [0.79, 6.57, 0.86], [8.15, 1.12, 1.39], [11.07, 3.5, 13.62], [12.3, 10.32, 6.18], [14.21, 1.47, 13.7], [13.96, 9.24, 8.1], [8.07, 1.43, 5.98], [4.28, 12.51, 9.19], [4.27, 9.9, 5.78], [5.78, 10.55, 14.97], [0.57, 13.04, 7.78], [12.23, 13.3, 7.67], [9.89, 15.06, 4.34], [5.14, 3.3, 4.01], [8.07, 6.79, 9.61], [12.53, 7.1, 13.95], [6.06, 12.64, 11.31], [14.49, 6.63, 4.63]]}}, "density": {"method": "The volume that VASP's r²SCAN+rVV10 gave after the learned potential's quench.", "known_error": "It was about 4% under the measured density in 32 chalcogenide glasses and films.", "g_per_cm3": 5.4}, "thermal_conductivity": {"method": "Calculated by the harmonic theory of Allen and Feldman, in r²SCAN+rVV10 without spin, by our plane-wave PAW DFT code. That relaxed the cell's atoms again at its volume, to 0.003 eV/Å, and found its force constants by perturbation theory, at 300 eV and Γ. They were interpolated to 4×4×4 wavevectors. The long-ranged forces of the Born charges are left out in this cell, where the filled and empty levels at that k-point, which may be a defect's, lie within 0.5 eV, and the levels there are smeared by 0.05 eV. A mode's diffusivity sums its couplings to the others by the heat flux, and we gave that sum's delta function a Gaussian's standard deviation of 0.26 meV, which is four spacings of the lower half of the modes. The modes have Bose–Einstein statistics, and the structure is frozen at every temperature. Anharmonicity, the long free paths of sound waves, any electrons' heat and a film's interfaces are left out.", "known_error": "It usually reads low, and it failed its check on changes. For about 35 chalcogenide glasses and films at room temperature, it gave a median of about 0.75 of the measured value, and 0.6 to 1.15 for eight in ten. Most bulk selenides read about 0.7, as did Ge₂Sb₂Te₅, the best-measured film, while one laboratory's films and two Te-rich glasses mostly read high. It followed the changes among bulk Ge–Ga–Se glasses, but among like tellurides it did worse than assuming none. Other temperatures are unchecked, and many such glasses soften or crystallise below 600 K.", "at_300_k_w_per_m_k": 0.122, "along_x_y_and_z_at_300_k_w_per_m_k": [0.123, 0.13, 0.113], "by_temperature_w_per_m_k": {"100 K": 0.116, "150 K": 0.12, "200 K": 0.121, "250 K": 0.122, "300 K": 0.122, "400 K": 0.122, "500 K": 0.122, "600 K": 0.122}}, "run_times": ["r²SCAN+rVV10 relaxation, perturbation theory and Allen–Feldman sums in our DFT code (100 atoms): 3,368 s on 16 vCPUs (AMD EPYC)."]}